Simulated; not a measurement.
{"formula": "CsCeCdSe3", "space_group": "Cmcm", "property": "relaxed structure and ground state", "method": {"name": "revPBE", "program": "dft", "in_general": "The crystal is relaxed with density functional theory in a plane-wave PAW code, using revPBE, a GGA functional, with spin. DFT starts from a learned potential's guess (PET-MAD or PET-OMat) where that lies near the starting structure, and from the starting structure too where the guess goes far. A few collinear magnetic orders are tried wherever a moment survives, and the relaxation keeps the starting symmetry unless such an order lowers it. All this is at 0 K, for perfectly ordered crystals, without zero-point energy, spin–orbit coupling, a Hubbard U or long-range dispersion forces."}, "notes": ["Ce's 4f electrons are in the valence. Functionals often place such levels poorly, and we haven't tested revPBE on them."], "values": {"volume_Å3_per_atom": 36.79, "density_g_per_cm3": 4.68, "formation_energy_eV_per_atom": -1.346, "band_gap_eV": 0.43, "least_direct_gap_eV": 0.43, "magnetic_order": "antiferromagnetic", "net_spin_moment_μB_per_formula_unit": 0.0, "largest_atomic_spin_moment_μB": 1.01}, "structure": {"cell": {"a": 4.504, "b": 16.759, "c": 11.699}, "sites": [["Cs", "4c", 0, 0.2544, 0.25], ["Ce", "4a", 0, 0, 0], ["Cd", "4c", 0, 0.5347, 0.25], ["Se", "4c", 0, 0.9398, 0.25], ["Se", "8f", 0, 0.385, 0.5552]], "relaxed_in": "revPBE", "starting_structure": "a measured one from the Crystallography Open Database", "before_relaxation": {"space_group": "Cmcm", "cell": {"a": 4.388, "b": 15.758, "c": 11.424}, "sites": [["Cs", "4c", 0, 0.2578, 0.25], ["Ce", "4a", 0, 0, 0], ["Cd", "4c", 0, 0.5401, 0.25], ["Se", "4c", 0, 0.9396, 0.25], ["Se", "8f", 0, 0.3764, 0.5535]]}}, "measured": ["Measured at 153 K: a = 4.388 Å, b = 15.758 Å and c = 11.424 Å (Mitchell et al., Inorganic Chemistry, 2003; COD 4313789). The relaxed volume is 11.8% larger. In the measured cell, the relaxed fractional coordinates put every atom within 0.14 Å of its measured place."], "notes_on_the_results": {"notes": ["Relaxed CsCeCdSe₃: space group Cmcm, 12 atoms in the primitive cell, 36.79 Å³ per atom, 4.68 g/cm³", "Neighbours: Cs has 8 Se (2 at 3.84, 4 at 3.97 and 2 at 4.19 Å). Ce has 6 Se (4 at 3.03 and 2 at 3.09 Å) [CeSe₆ octahedron, angles 84 to 96°]. Cd has 4 Se (2 at 2.65 and 2 at 2.76 Å) [CdSe₄ tetrahedron, angles 107 to 119°]. Se1 has 2 Cd at 2.76 Å (110° apart), 2 Ce at 3.09 Å and 2 Cs at 3.84 Å. Se2 has 1 Cd at 2.65 Å, 2 Ce at 3.03 Å and 3 Cs (2 at 3.97 and 1 at 4.19 Å). The shortest Ce–Cd distance is 3.74 Å.", "Formation energy: −1.346 eV per atom, from bcc Cs (space group Im-3m), fcc Ce (space group Fm-3m), hcp Cd (space group P6_3/mmc) and trigonal Se (space group P3_121).", "Magnetism: undecided, since the lowest states are too close to rank with confidence. One has a net moment of 1.0 μB per formula unit, and the results here are for another, which is antiferromagnetic, with no net moment. Spins are opposed in all of the Ce–Ce pairs at 4.50 Å and in all at 5.85 Å. The spins form alternating (112) layers, 3.5 Å apart. The pairs that Se bridges at over 140° are Ce–Se–Ce at 5.85 Å (142°), all opposed. The moments within atomic spheres, whose radii are about 0.4 of each atom's shortest bond and so grow with it, are Ce ±1.01 μB.", "This is the lowest state found from ten collinear starts. On the structure relaxed from parallel spins, rougher runs with fewer k-points give the states these energies in meV per Ce, by the share of Ce–Ce pairs that are opposed: this order (all at 4.50 Å, all at 5.85 Å and half at 8.68 Å), −0.5; all at 4.50 Å, half at 5.85 Å and half at 8.68 Å, −0.3; all at 4.50 Å, none at 5.85 Å and half at 8.68 Å, −0.2; none at 4.50 Å, all at 5.85 Å and all at 8.68 Å, −0.1; parallel, 0. With the full k-points, and relaxed only where that promised a gain, this state lies 0.4 meV per Ce below parallel spins. This order promised next to none, so its structure is the one to which the parallel start relaxed. The gap depends on the order: in revPBE and on the same k-points, the other state, with a net moment of 1.0 μB per formula unit, has a gap that is 0.13 eV narrower. The list leaves out further states, from −0.1 up.", "Band gap (revPBE): 0.43 eV, direct. That is in the zone of the magnetic cell, which is twice as large as the crystal's primitive cell and folds its bands."]}, "run_times": {"this_calculation": ["revPBE single point, 10 runs: from 9 s (12 atoms, 48 k-points, light settings) to 4.5 min (12 atoms, 128 k-points, spin-polarised) on 4 vCPUs, summing to 17 min.", "revPBE single point, 3 runs (24 atoms, 24 k-points, spin-polarised, light settings): 12 to 47 s each on 16 vCPUs (AMD EPYC), summing to 74 s.", "revPBE relaxation, 5 runs (spin-polarised): from 36 s (12 atoms, 120 k-points, 2 steps) to 2.7 min (24 atoms, 72 k-points, 2 steps) on 16 vCPUs, summing to 6.4 min.", "revPBE single point with band energies, 2 runs (24 atoms, 72 k-points, spin-polarised): 79 s (bands at 55 k-points) and 1.9 min (bands at 69 k-points) on 16 vCPUs (AMD EPYC).", "Together these used 4.0 vCPU-hours."]}}